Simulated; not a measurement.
{"title": "A matched pair for the selective deposition of Mo: Mo(cht)(CO)₃, with butanal as the inhibitor, on W(110) and on Si₃N₄", "precursor": "Mo(cht)(CO)₃ [tricarbonyl(cycloheptatriene)molybdenum]", "inhibitor": "butanal", "co-reactant": "H₂ [hydrogen]", "series": ["Selective deposition: each precursor, after butanal, on two surfaces. The first is bare W(110), and the second is amorphous Si₃N₄ with 4.3 NH₂ and 4.3 NH per nm²", "Selective deposition: Mo(cht)(CO)₃ [tricarbonyl(cycloheptatriene)molybdenum], after each inhibitor, on two surfaces. The first is bare W(110), and the second is amorphous Si₃N₄ with 4.3 NH₂ and 4.3 NH per nm²"], "method": "Plane-wave PAW DFT, on periodic slabs. Learned potentials quenched any glass and proposed the poses and paths, and r²SCAN+rVV10 refined the lowest, so it gives the structures, bond lengths and charges. The other functionals' energies are single points on those structures, with hybrids only where the slab has a gap. A lower pose or path may exist, and only a few sorts of first reaction were searched. On a layer those were up to three sorts at what is left of the surface, and one attack on the inhibitor.", "known_errors": "Such calculations failed our test of whether they predict a measured selectivity. A kinetic rule, which we fixed beforehand, turned their energies into a call of growth on one surface, on the other, or with no selectivity. It was right for 22 of 50 published cases (44%), where always saying “no selectivity” is right for 25. Of the 25 selective cases it got 6 and had 3 backwards, and it called 9 of the other 25 selective. Where all the functionals agreed it was right for 19 of 38. On 24 further cases it got 11, as does that same guess. This tests the slabs, the energies and that rule together, and says nothing of any one energy's accuracy. The simpler comparisons of rates that are given here weren't tested themselves, and neither they nor the methods' agreement should be read as a forecast of whether or where a film grows. Each surface is one small, ideal patch, which is taken to stay as it is. A rate is that of the most reactive site that was found, however scarce, so a face with few such sites can seem as reactive as one with many. Steps, grain boundaries, dirt, later reactions, the precursor's decomposition in the gas and the growth of nuclei are left out, so a ratio of first steps' rates isn't a film's selectivity. This method's transition states missed our check against measurements: r²SCAN+rVV10 put 18 of 19, mostly of small molecules on silicon and metals, lower against the gas than experiments do, and was off by 0.38 eV on average (76% of their mean size, or 3.7 decades in a rate at 250 °C), and rev-vdW-DF2 by 0.30 eV (59%). A second check judged r²SCAN+rVV10's mean errors by pass marks that we fixed beforehand. Its measurements are mostly of small molecules, and its desorptions mostly of weakly bound ones, near 200 K. The 55 free-energy barriers to desorption from metals were 22% off, mostly too high, which passes, but is no better than guessing one value for all (rev-vdW-DF2 was 30% off, mostly too low, and misses). Without Au and Ag r²SCAN+rVV10's error is 32%, which would miss. The 31 on bare oxides and graphite were 18% off, which passes (rev-vdW-DF2 was 29% off, and misses). The 20 prefactors of desorption were 1.5 decades off, mostly too high, which only just passes, but is no better than guessing one value for all. The 16 free-energy barriers to a first reaction on metals were 26% off, mostly too low, which misses (rev-vdW-DF2 was 26% off, mostly too low, and misses). The 14 free-energy barriers to a layer's decomposition on metals were 51% off, mostly too high, which misses, and is no better than guessing one value for all (rev-vdW-DF2 was 50% off, and misses). The worst was four times too high, in a perfect layer that left its fragments no free site, and 3 more layers gave no value. The 10 chances that a precursor reacts at a collision were 4.2 decades off, too high in 8, which misses, and is no better than guessing one value for all (rev-vdW-DF2 was 4.0 decades off, too high in 8, and misses). About half of those references are our estimates from the dose that saturates a face, whereas the calculation is for its best site. The 12 chances that H₂ or CH₄ reacts at a collision with a metal were 1.6 decades off, too high in 12, which passes (rev-vdW-DF2 was 1.0 decades off, too high in 10, and passes). The 43 full layers' densities were 27% off, which misses. On metals the outcome was right for 42 of 43 molecules that react on heating, and 18 of 27 that leave whole, which misses. Another 5 of its slowest cases hadn't ended. No rate was checked for a precursor of Mo, Ru or Hf, on a native oxide, or for any precursor on a layer. The Si₃N₄ slab isn't in its lowest form. The values here count from the slab as it was prepared, unless they say otherwise.", "definitions": "Energies are electronic ones, in eV, with no zero-point term. A binding energy, a top and a reaction energy count from the surface and the molecule apart, and are negative where they lie lower. A reaction's top is its highest saddle, or what stands in for one, and its products may lie higher still. Its barrier is that top above the whole molecule's bound state, as it's given. No barrier was searched between that state and the gas or a path's start, so the desorption barrier is taken as the binding's size. A reaction's values are those of the site where its path was followed, and its product may lie lower at another. A table of the fastest reaction's rates takes each method's own fastest at each temperature. But on a layer each reaction's way in from the gas was followed too, and gives the top where it's the harder step. A layer's loss counts from the intact layer, with any co-reactant apart. It's that of one of the better-held molecules, so a weaker one may go sooner, and the last ones later. A method that has no value for it is given r²SCAN+rVV10's in the fates. Those and the uptakes are a freshly dosed layer's, before any co-reactant. A star marks what is bound to the surface, and ·H a molecule or ligand that has taken up a hydrogen.", "rates": {"about": "Rates are by transition-state theory, from each named method's energies on r²SCAN+rVV10's structures, with a value for each temperature. The spread is the range of the methods' logarithms. rev-vdW-DF2 and optB88-vdW are close kin, so their agreement shows little. Gases are ideal, with their translation, rigid rotation, symmetry number and spin. Calculated vibrations are r²SCAN+rVV10's harmonic ones, of the whole molecule and of the surface's light atoms that it engages. A small imaginary one counts as real, and any under 50 cm⁻¹ is raised to that. Estimated vibrations come from a rule of ours, which turns a gas's rigid motions into soft vibrations and is fitted to calculated ones, so their prefactors are only typical ones. On 919 calculated states, most of them outside that fit, it misses the free energy's thermal part by 12% on average (about 13-fold in a rate at 280 °C), and by far more with bulky ligands, so it's shifted to match a like calculated state where there is one. For a bulky precursor that is bonded or reacting on an insulator's layer, that shift instead comes from fits of ours to how tightly its structure is held, made on about 4,000 calculated states. With each face left out in turn, they miss those states' thermal part by 5% on average (about threefold in a rate at 250 °C). They're less sure in the most crowded states, and at a top that is no saddle. On a conductor's layer the same fits are used, and are less sure, since they were made on insulators. They're corrected there by half of their mean miss on the clean face, for that precursor or else for others. Every site is taken to cover 0.2 nm², to match the calculated one, to ignore its neighbours and to trap each molecule that strikes it while it's empty. Desorption follows from that by detailed balance. “At once” marks a constant over kT/h, about 10¹³ s⁻¹, where this theory fails and no spread is given. A reaction's rate is how fast an unreacted site is converted for good, if that were its only reaction. A product can fall back until its by-product leaves, or until a further step uses it up, which is assumed to take a second. Only the time that a site spends unreacted is counted, so a rate can exceed that step's. A layer's group that leaves as a molecule counts as lost only once it's in the gas. An H atom that splits off an arriving molecule on a metal is assumed not to return. The rate includes the wait for a molecule, so it can't exceed the collisions, and methods that all reach that limit may still differ on the barrier. Tunnelling, other conformers and a weakly bound molecule's free gliding are left out, so the spread isn't the whole error. These are single steps on an ideal face, and not rates of growth.", "celsius": [150, 250, 350], "pressures_Pa": {"precursor": 10, "inhibitor": 100, "co-reactant": 100}}, "surfaces": {"W(110)": {"is": "bare W(110)", "work_function_eV": {"r²SCAN+rVV10": 4.99}}, "Si₃N₄": {"is": "amorphous Si₃N₄ with 4.3 NH₂ and 4.3 NH per nm²", "note": "This is one patch of 1.2 nm² of one glass, whose sites differ from each other and from other patches'. Its top has tetrahedra that share an edge, which may be unusually reactive.", "slab's_band_edges_from_the_vacuum_eV": {"r²SCAN+rVV10": {"highest_filled": -4.53, "lowest_empty": -0.76}, "HSE06-D3(BJ)": {"highest_filled": -5.15, "lowest_empty": -0.75}}}}, "precursor_on_the_clean_surfaces": {"W(110)": {"cell": "1.13 nm², 64 atoms before the gas, 3×3 k-points and 540 eV", "doubts": ["Some of these results are doubtful; see the notes after them."], "whole_molecule": {"held_by": "4 bonds between its Mo and the face's W, 9 bonds between its C and the face's W and 3 bonds between its O and the face's W", "shortest_distances_Å": {"its Mo to the face's W": 2.71, "its C to the face's W": 2.13, "its O to the face's W": 2.07}, "its_most_stretched_bond": "Mo–C, by 55%", "bader_charge_of_the_bound_molecule_e": -2.95, "binding_energy_eV": {"r²SCAN+rVV10": -6.57, "rev-vdW-DF2": -5.75, "optB88-vdW": -5.32, "spread": "1.25 eV (19%)"}, "vibrations": "calculated", "desorption": {"log10_prefactor_per_second_at_250_C": 21.5, "log10_rate_constant_per_second": {"r²SCAN+rVV10": [-58.3, -43.1, -32.7], "rev-vdW-DF2": [-48.5, -35.1, -26.1], "optB88-vdW": [-43.4, -31.0, -22.6], "spread": [14.9, 12.1, 10.1]}}}, "fastest_reaction_by_r²SCAN+rVV10_at_250_C": {"equation": "Mo(cht)(CO)₃ → C₁₀H₇MoO₃* + H*, by C–H scission", "doubts": ["Some of these results are doubtful; see the notes after them."], "sort": "scission of one of its C–H bonds", "lengths_at_its_top_Å": {"C–H, parting": 1.54}, "bader_charge_of_the_gas's_atoms_at_its_end_e": -4.06, "reaction_energy_eV": {"r²SCAN+rVV10": -7.28, "rev-vdW-DF2": -6.3, "optB88-vdW": -5.76, "spread": "1.52 eV (21%)"}, "vibrations": "calculated", "log10_prefactor_per_second_at_250_C": 12.9, "notes_on_the_results": {"doubts": ["Its reaction energy is that of a lower form of the product, to which no way was calculated."]}}, "other_reactions": [{"equation": "Mo(cht)(CO)₃ → Mo(cht)(CO)₂* + CO*", "doubts": ["Some of these results are doubtful; see the notes after them."], "r²SCAN+rVV10": {"reaction_energy_eV": -6.89}, "notes_on_the_results": {"doubts": ["At 250 °C its product mostly falls back.", "Its reaction energy is that of a lower form of the product, to which no way was calculated."]}}], "notes_on_the_results": {"doubts": ["The bound molecule has a bond far longer than in the gas (Mo–C, by 55%), so it's only loosely called whole. Its binding, and the barriers that count from it, are those of a molecule that has already opened or partly come apart."]}}}, "inhibitor_on_the_clean_surfaces": {"W(110)": {"cell": "1.13 nm², 64 atoms before the gas, 3×3 k-points and 540 eV", "whole_molecule": {"held_by": "2 bonds between its O and the face's W and 4 bonds between its C and the face's W", "shortest_distances_Å": {"its O to the face's W": 2.07, "its C to the face's W": 2.24}, "its_most_stretched_bond": "C–O, by 20%", "bader_charge_of_the_bound_molecule_e": -1.05, "binding_energy_eV": {"r²SCAN+rVV10": -2.76, "rev-vdW-DF2": -2.35, "optB88-vdW": -2.26, "spread": "0.50 eV (18%)"}, "vibrations": "calculated", "desorption": {"log10_prefactor_per_second_at_250_C": 18.8, "log10_rate_constant_per_second": {"r²SCAN+rVV10": [-13.9, -7.7, -3.4], "rev-vdW-DF2": [-9.1, -3.8, -0.2], "optB88-vdW": [-8.0, -2.9, 0.6], "spread": [4.8, 4.0]}}}, "fastest_reaction_by_r²SCAN+rVV10_at_250_C": {"equation": "butanal → C₄H₇O* + H*, by C–H scission", "doubts": ["Some of these results are doubtful; see the notes after them."], "sort": "scission of one of its C–H bonds", "lengths_at_its_top_Å": {"C–H, parting": 1.56}, "bader_charge_of_the_gas's_atoms_at_its_end_e": -1.64, "vibrations": "calculated", "log10_prefactor_per_second_at_250_C": 13.2, "notes_on_the_results": {"doubts": ["By r²SCAN+rVV10 at 250 °C its H could return within a second, so its rate holds only if that H is carried off.", "Its reaction energy is that of a lower form of the product, to which no way was calculated."]}}}, "Si₃N₄": {"cell": "1.16 nm², 105 atoms before the gas, 1×1 k-points and 540 eV", "whole_molecule": {"held_by": "1 hydrogen bond between its O and the face's H", "shortest_distances_Å": {"its O to the face's H": 2.05}, "bader_charge_of_the_bound_molecule_e": -0.04, "binding_energy_eV": {"r²SCAN+rVV10": -0.71, "rev-vdW-DF2": -0.63, "optB88-vdW": -0.8, "HSE06-D3(BJ)": -0.74, "ωB97M-V": -0.75, "spread": "0.17 eV (24%)"}, "vibrations": "calculated", "desorption": {"log10_prefactor_per_second_at_250_C": 17.0, "log10_rate_constant_per_second": {"r²SCAN+rVV10": [9.8, 11.2, 12.1], "rev-vdW-DF2": [10.9, 12.0, 12.8], "optB88-vdW": [8.8, 10.4, 11.4], "HSE06-D3(BJ)": [9.5, 11.0, 11.9], "ωB97M-V": [9.4, 10.9, 11.8], "spread": [2.1, 1.6]}}}, "fastest_reaction_by_r²SCAN+rVV10_at_250_C": {"equation": "butanal → C₄H₈O*, with new covalent bonds", "sort": "a reaction in which the face's Si–N bond parts", "lengths_at_its_top_Å": {"Si–N, parting": 1.89, "O–Si, forming": 2.53, "C–N, forming": 1.55}, "bader_charge_of_the_gas's_atoms_at_its_end_e": -0.49, "vibrations": "calculated", "log10_prefactor_per_second_at_250_C": 11.2}, "other_reactions": [{"equation": "N–H* + butanal → N–(butanal·H)* (one of its paths)", "doubts": ["Some of these results are doubtful; see the notes after them."], "notes_on_the_results": {"doubts": ["At 250 °C its product mostly falls back.", "A neighbouring proton served, and at the path's end its group hasn't got the reacting group's own in return.", "Its reaction energy is that of a lower form of the product, to which no way was calculated."]}}, {"equation": "N–H* + butanal → N–(butanal·H)* (one of its paths)", "doubts": ["Some of these results are doubtful; see the notes after them."], "notes_on_the_results": {"doubts": ["Its reaction energy is that of a lower form of the product, to which no way was calculated."]}}, {"equation": "NH₂* + butanal → N=C₄H₈* + H₂O"}]}}, "inhibitor_layers": {"W(110)": {"form": "a layer of C₄H₇O from butanal, held by O–W and C–W bonds (butanal → C₄H₇O* + ½ H₂)", "height_Å": 5.2, "bonds_to_the_face": {"C–W": {"mean_Å": 2.38}, "O–W": {"for_each_molecule": 1.5, "mean_Å": 2.09}}, "share_of_the_face_hidden_from_above": 0.92, "widest_opening_from_above_Å": 1.2, "widest_opening_with_one_missing_Å": 2.7, "energy_of_adding_the_first_eV": {"r²SCAN+rVV10": -2.32, "rev-vdW-DF2": -2.05, "optB88-vdW": -1.98, "spread": "0.34 eV (15%)"}, "loss_by_H₂": {"equation": "C₄H₇O* + H₂ → butanal + H*", "doubts": ["Some of these results are doubtful; see the notes after them."], "reaction_energy_with_the_by_product_in_the_gas_eV": {"r²SCAN+rVV10": 1.38, "rev-vdW-DF2": 1.34, "optB88-vdW": 1.43, "spread": "0.09 eV (7%)"}, "the_same_with_the_product_settled_to_a_lower_form_which_the_rates_do_not_use_eV": {"r²SCAN+rVV10": 1.15, "rev-vdW-DF2": 1.12, "optB88-vdW": 1.2, "spread": "0.08 eV (7%)"}, "vibrations": "calculated", "notes_on_the_results": {"doubts": ["Its saddle is very loose, or another motion's.", "The layer is crowded, in that its weakest molecule gains 0.4 eV less than a lone one in r²SCAN+rVV10. Any one molecule's loss can relieve that, so a fast loss may only thin the layer."]}}}, "Si₃N₄": {"doubts": ["Some of these results are doubtful; see the notes after them."], "height_Å": 5.4, "bonds_to_the_face": {"C–N": {"mean_Å": 1.43}, "O–Si": {"mean_Å": 1.67}}, "face's_protons_left_in_the_cell": {"N–H": 15}, "energy_of_adding_the_first_eV": {"r²SCAN+rVV10": -1.64, "rev-vdW-DF2": -1.47, "optB88-vdW": -1.55, "HSE06-D3(BJ)": -1.67, "ωB97M-V": -1.63, "spread": "0.20 eV (12%)"}, "notes_on_the_results": {"doubts": ["By r²SCAN+rVV10 this form wouldn't be taken up in 100 s at 100 Pa and then stay for a second, between 100 and 300 °C, so the layer may not form.", "The layer that we call full hides 18% of the face, not counting the face's own groups, and has an opening 9.6 Å wide. One more molecule can be added, and only our criterion on its energy stops the layer there."]}}}, "precursor_on_a_full_layer": {"W(110)": {"cell": "1.48 nm², with 156 atoms in the slab and its layer, 2×2 k-points and a cutoff of 540 eV", "whole_molecule": {"held_by": "no bond or hydrogen bond, going by distances", "shortest_distances_Å": {"its H to an inhibitor's H": 2.2}, "height_of_its_Mo_above_the_undisturbed_layer's_highest_heavy_atom_Å": 2.3, "bader_charge_of_the_bound_molecule_e": -0.01, "binding_energy_eV": {"r²SCAN+rVV10": -0.57, "rev-vdW-DF2": -0.44, "optB88-vdW": -0.71, "spread": "0.27 eV (47%)"}, "vibrations": "estimated", "desorption": {"log10_rate_constant_per_second": {"r²SCAN+rVV10": [12.4, "at once", "at once"], "rev-vdW-DF2": ["at once", "at once", "at once"], "optB88-vdW": [10.8, 12.2, 13.1]}}}, "other_reactions": [{"equation": "Mo(cht)(CO)₃ → C₁₀H₇MoO₃* + H*, by C–H scission", "doubts": ["Some of these results are doubtful; see the notes after them."], "r²SCAN+rVV10": {"reaction_energy_eV": -0.24}, "notes_on_the_results": {"doubts": ["Its product has a MoC₁₀H₇O₃ with no bond to the face or the layer. Whether that would stay wasn't calculated."]}}]}, "Si₃N₄": {"note": "These take the layer as given, though r²SCAN+rVV10 doesn't show it to stay at 150 or 250 or 350 °C.", "cell": "1.16 nm², with 118 atoms in the slab and its layer, 1×1 k-points and a cutoff of 540 eV", "not_searched": ["The clean face's reaction N–H* + Mo(cht)(CO)₃ → N–Mo(CO)₃(cht·H)* wasn't searched here.", "The products of an attack at a lone pair of the inhibitor's O didn't keep their bonds as DFT relaxed them."], "whole_molecule": {"held_by": "no bond or hydrogen bond, going by distances", "shortest_distances_Å": {"its H to the face's N": 2.44}, "height_of_its_Mo_above_the_undisturbed_layer's_highest_heavy_atom_Å": -1.2, "bader_charge_of_the_bound_molecule_e": -0.03, "binding_energy_eV": {"r²SCAN+rVV10": -0.92, "rev-vdW-DF2": -0.82, "optB88-vdW": -1.09, "HSE06-D3(BJ)": -1.01, "ωB97M-V": -0.98, "spread": "0.27 eV (29%)"}, "vibrations": "estimated", "desorption": {"log10_prefactor_per_second_at_250_C": 17.9, "log10_rate_constant_per_second": {"r²SCAN+rVV10": [8.3, 10.1, 11.4], "rev-vdW-DF2": [9.5, 11.2, 12.2], "optB88-vdW": [6.2, 8.5, 10.0], "HSE06-D3(BJ)": [7.2, 9.3, 10.7], "ωB97M-V": [7.6, 9.6, 10.9], "spread": [3.3, 2.7, 2.2]}}}, "fastest_reaction_by_r²SCAN+rVV10_at_250_C": {"equation": "Mo(cht)(CO)₃ → Mo(cht)(CO)₂* + CO", "doubts": ["Some of these results are doubtful; see the notes after them."], "sort": "loss of its CO to the gas", "lengths_at_its_top_Å": {"Mo–C, parting": 2.46, "Mo–N, forming": 2.45}, "reaction_energy_with_the_by_product_in_the_gas_eV": {"r²SCAN+rVV10": 0.2, "rev-vdW-DF2": 0.32, "optB88-vdW": 0.07, "HSE06-D3(BJ)": 0.03, "ωB97M-V": -0.18, "spread": "0.50 eV (250%)"}, "desorption_barrier_of_the_by_product_eV": {"r²SCAN+rVV10": 0.23, "rev-vdW-DF2": 0.21, "optB88-vdW": 0.3, "HSE06-D3(BJ)": 0.26, "ωB97M-V": 0.25, "spread": "0.09 eV (39%)"}, "vibrations": "calculated and estimated", "log10_prefactor_per_second_at_250_C": 12.5, "notes_on_the_results": {"doubts": ["Its saddle wasn't followed down to the reactants and the products."]}}}}, "precursor_on_a_layer_with_one_molecule_missing": {"W(110)": {"cell": "1.48 nm², with 144 atoms in the slab and its layer, 2×2 k-points and a cutoff of 540 eV", "doubts": ["Some of these results are doubtful; see the notes after them."], "whole_molecule": {"held_by": "bonding of its C to the face's W, bonding of its O to the face's W and bonding of its Mo to the face's W", "shortest_distances_Å": {"its Mo to the face's W": 2.79, "its O to the face's W": 2.03, "its C to the face's W": 2.15}, "height_of_its_Mo_above_the_undisturbed_layer's_highest_heavy_atom_Å": -2.1, "bader_charge_of_the_bound_molecule_e": -3.04, "binding_energy_eV": {"r²SCAN+rVV10": -3.2, "rev-vdW-DF2": -2.54, "optB88-vdW": -2.51, "spread": "0.69 eV (22%)"}, "vibrations": "estimated", "desorption": {"log10_prefactor_per_second_at_250_C": 22.6, "log10_rate_constant_per_second": {"r²SCAN+rVV10": [-15.2, -3.0], "rev-vdW-DF2": [-7.4, -1.6, 2.3], "optB88-vdW": [-7.0, 2.5]}}}, "other_reactions": [{"equation": "Mo(cht)(CO)₃ → C₁₀H₇MoO₃* + H*, by C–H scission", "doubts": ["Its product was made from a whole precursor that had reached the metal, by moving one H atom, and no path to that form was searched.", "Some of these results are doubtful; see the notes after them."], "notes_on_the_results": {"doubts": ["The search moved inhibitors by up to 1.6 Å across the face, and the energies include that. No barrier to those moves was calculated, so the layer may block more than this shows."]}}, {"equation": "[C₄H₇O]* + Mo(cht)(CO)₃ → [C₄H₇O]Mo(cht)(CO)₂* + CO, where the inhibitor's group is in square brackets", "doubts": ["Some of these results are doubtful; see the notes after them."], "r²SCAN+rVV10": {"reaction_energy_with_the_by_product_in_the_gas_eV": -1.21}, "notes_on_the_results": {"doubts": ["Its saddle wasn't followed down to the reactants and the products."]}}], "notes_on_the_results": {"doubts": ["It counts as whole here, but has taken so much charge from the surface that it has all but reacted.", "The search moved inhibitors by up to 1.6 Å across the face, and the energies include that. No barrier to those moves was calculated, so the layer may block more than this shows."]}}, "Si₃N₄": "The cell holds one molecule, so this is the clean surface."}, "comparison": {"about": "These are calculated steps on ideal slabs, and no forecast of whether or where a film grows, even where the methods agree. A rule that we built on such steps called 22 of 50 published cases of selective deposition rightly (44%), where always saying “no selectivity” gets 25. What follows comes from the same states as the rates above. The precursor's uptake is how often an empty site gains it for at least a second. Where the bound molecule stays that long, every collision is assumed to count, less any that a calculated saddle before that state turns back. Otherwise it's the collisions times the chance of its likeliest reaction that leaves its central atom there. It has a range where a product can fall back or carry that atom off, or where the whole molecule, if it ignored its neighbours, would fill most sites but leaves within a second, as the further step that uses that state up takes a second or no time. Where r²SCAN+rVV10 has a by-product leave within that second, its calculated exit is the further step, and gives no range. By our own criterion the inhibitor stays where a lone molecule takes the layer's form within 100 s at 100 Pa, and then can't return to the gas within a second. A form that loses an H to a metal, or an acidic one to a bare metallic nitride's N or a metal's adsorbed O (whose hop to the metal is assumed), stays instead unless it's over 0.2 eV uphill in free energy, with that H adsorbed or gone as H₂ at 0.1 Pa, and always where we lack the H's energy. The layer is then taken to be complete, unless heat removes one of its molecules, or takes one over the top of a scission on a metal (other than a β hydrogen's), within a second, which may only thin it, and the precursor then has no rate. Nor has it where a form that wouldn't last crosses such a top, or loses one of two fragments other than H, sooner than it returns to the gas. Otherwise, where no form stays the surface is taken to be clean, though a few molecules may still break there, and where only another form does, whose layer wasn't calculated, the precursor has no rate. A layer is full by our own cut-off on what a further molecule gains, and a missing molecule's site is as it was before the inhibitor came. Further bonds, cross-links and reactions of a molecule's leftover ligands are left out, and only a few sorts of loss were searched. A form that has given off a by-product is assumed not to return, though on a hydroxylated oxide it might, by taking a neighbouring OH's proton.", "the_inhibitor's_fate": {"W(110)": {"note": "These leave out its decomposition, which has no calculated rate.", "r²SCAN+rVV10": ["stays unless it decomposes", "stays unless it decomposes", "stays unless it decomposes"], "rev-vdW-DF2": ["stays unless it decomposes", "stays unless it decomposes", "stays unless it decomposes"], "optB88-vdW": ["stays unless it decomposes", "stays unless it decomposes", "stays unless it decomposes"]}, "Si₃N₄": {"note": "These leave out its decomposition, which has no calculated rate.", "r²SCAN+rVV10": ["reacts too slowly to stay", "reacts too slowly to stay", "reacts too slowly to stay"], "rev-vdW-DF2": ["reacts too slowly to stay", "reacts too slowly to stay", "doesn't stay"], "optB88-vdW": ["reacts too slowly to stay", "reacts too slowly to stay", "doesn't stay"], "HSE06-D3(BJ)": ["reacts too slowly to stay", "reacts too slowly to stay", "stays"], "ωB97M-V": ["reacts too slowly to stay", "reacts too slowly to stay", "reacts too slowly to stay"]}}, "log10_of_the_precursor's_uptake_on_W(110)_over_that_on_Si₃N₄": {"without the inhibitor": {"r²SCAN+rVV10": ["6.9 to 13.5", "6.8 to 12.0", "6.7 to 11.0"], "rev-vdW-DF2": ["7.5 to 15.4", "7.3 to 13.5", "7.2 to 12.2"], "optB88-vdW": ["4.8 to 12.3", "5.1 to 11.0", "5.3 to 10.1"], "spread": [3.1, 2.5, 2.1]}}, "at_250_C": {"the inhibitor": "By r²SCAN+rVV10, on W(110) the inhibitor stays unless it decomposes, and on Si₃N₄ it reacts too slowly to stay. On W(110) no rate is given for the layer's loss by heat. On Si₃N₄ the inhibitor would react in about 10^2.4 s, so a longer dose or a slightly lower barrier would leave some of it.", "without the inhibitor": "By r²SCAN+rVV10, on W(110) the precursor binds by 6.6 eV and stays, and is assumed to be taken up at every collision, which is an upper limit, as any barrier on its way in is left out. On W(110) its bound state already has a bond far longer than in the gas, and so is partly reacted. On Si₃N₄ the precursor is taken up by reacting (Mo(cht)(CO)₃ → Mo(cht)(CO)₂* + CO), at about 10^-8 s⁻¹, or at very roughly 10^-3 s⁻¹ if the product of another path (N–H* + Mo(cht)(CO)₃ → N–Mo(CO)₃(cht·H)*), which can fall back, is used up at once. Its calculated uptake is at least tenfold faster on W(110) by all 3 methods."}}, "run_times": {"about": "Measured hours of all the calculations that this pair draws on, most of which other records share. A card is a GPU.", "programs": ["dft", "dft", "PET-MAD-S 1.6.0", "simple-dftd3 1.7"], "r²SCAN+rVV10": {"core_hours": 1833.24, "card_hours": 0.94}, "rev-vdW-DF2": {"core_hours": 206.32}, "optB88-vdW": {"core_hours": 226.34}, "HSE06-D3(BJ)": {"core_hours": 8.21, "card_hours": 0.15}, "ωB97M-V": {"core_hours": 42.49, "card_hours": 0.27}, "searches, and other runs": {"core_hours": 667.06, "card_hours": 0.37}}}